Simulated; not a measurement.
{"formula": "Ca2Pd3Si", "space_group": "R-3m", "property": "relaxed structure and formation energy", "method": {"name": "r²SCAN", "program": "dft", "known_error": "On alloys and other crystals with few anions or none in our tests, it missed measured formation enthalpies by 0.05 eV per atom and volumes by 1.5% on average. Its competing phases and elements may have used any of our builds. Put on one zero, their energies agreed within 0.13 meV per atom in nine of ten, but about one magnetic run in fifty ended in another state."}, "notes": ["A learned potential took the relaxation's first steps, and DFT finished it. No distortion of lower symmetry was looked for, except any that an order of spins or orbitals brings, so the crystal may be unstable against one.", "The hull is built from a list of measured and predicted phases of these elements, in the same method. Most of those were relaxed by a learned potential and then loosely by DFT, which in a few left the potential's cell as it was.", "In our tests the cohesive energies of 22 transition metals missed by 0.4 eV per atom on average, and a compound carries its elements' errors in proportion.", "The states at the Fermi level are averaged over about 0.1 eV.", "The formation energy is relative to fcc Ca, fcc Pd (ferromagnetic in r²SCAN, unlike the real metal; the moments lower that metal by about 10 meV per Pd atom) and diamond Si.", "Our list of phases has no other structure of this formula, so none was compared."], "structure": {"cell": {"a": 5.601, "c": 12.039}, "sites": [["Ca", "6c", 0, 0, 0.3714], ["Pd", "9d", 0.5, 0, 0.5], ["Si", "3a", 0, 0, 0]], "relaxed_in": "r²SCAN", "before_relaxation": {"source": "a calculated one from the Open Quantum Materials Database", "space_group": "R-3m", "cell": {"a": 5.622, "c": 12.116}, "sites": [["Ca", "6c", 0, 0, 0.3719], ["Pd", "9d", 0.5, 0, 0.5], ["Si", "3a", 0, 0, 0]]}}, "values": {"formation_energy_eV_per_atom": -0.824, "energy_above_hull_meV_per_atom": 0, "cohesive_energy_eV_per_atom": 4.35, "band_gap_eV": 0.0, "states_at_fermi_level_per_eV_per_atom": 0.24, "unenhanced_sommerfeld_coefficient_mJ_per_K2_per_mol_of_atoms": 0.56, "density_g_per_cm3": 6.51, "volume_Å3_per_atom": 18.17, "magnetic_order": "none", "dimensions_of_bonding": 3, "is_polar": false, "nearest_neighbours_Å": {"Pd–Si": 2.58, "Ca–Pd": 2.95}, "neighbours": {"Ca": "9 Pd (3 at 2.95 and 6 at 3.20 Å), 4 Ca (1 at 3.10 and 3 at 3.36 Å) and 3 Si at 3.27 Å", "Pd": "2 Si at 2.58 Å, 4 Pd at 2.80 Å and 6 Ca (2 at 2.95 and 4 at 3.20 Å)", "Si": "6 Pd at 2.58 Å and 6 Ca at 3.27 Å [icosahedron]"}, "lowest_mixture_of_other_formulas": [{"formula": "Ca2Pd2Si", "space_group": "Fdd2", "share_of_atoms": 0.625, "formation_energy_eV_per_atom": -0.829, "structure_is_by_analogy": true}, {"formula": "Ca2Pd6Si", "space_group": "R-3m", "share_of_atoms": 0.375, "formation_energy_eV_per_atom": -0.775, "structure_is_from": "Alexandria"}], "energy_above_that_mixture_meV_per_atom": -15}, "notes_on_the_results": {"notes": ["The relaxed crystal is itself among the listed phases, one built by analogy with a form of Ca₂Pd₃Ge.", "No lower state came from starting with parallel spins.", "Its electrons could fill whole bands, but these overlap the next by at least 1.21 eV."]}, "run_times": {"relaxation_and_ground_state": ["The learned potential PET-MAD, first guess at the structure, which DFT may not use (6 atoms): 12 s on 4 vCPUs (AMD EPYC).", "r²SCAN single point, 5 runs (6 atoms): from 4 s (7×7×7 k-mesh, light settings) to 7 s (900 k-points) on 4 vCPUs (AMD EPYC), summing to 26 s.", "r²SCAN relaxation (6 atoms, 7×7×7 k-mesh, 4 steps): 8 s on 4 vCPUs (AMD EPYC).", "r²SCAN relaxation (6 atoms, 900 k-points, 4 steps): 8 s on 16 vCPUs (AMD EPYC).", "r²SCAN single point with band energies (6 atoms, 500 k-points, bands at 247 k-points): 10 s on 4 vCPUs (AMD EPYC).", "Together these used 5.9 vCPU-minutes."]}}